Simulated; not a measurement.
{"material": "amorphous Sb₃₄Sn₈Se₅₈", "family": "selector and phase-change alloys", "design": {"base": "Se", "second": "Sb", "second_percent": 34, "third": "Sn", "third_percent": 8, "fourth": null, "fourth_percent": 0}, "nominal_atomic_percent": {"Sb": 34.0, "Se": 58.0, "Sn": 8.0}, "method": "One cell of this glass, which learned potentials quenched from the melt and DFT then relaxed. One cell's values scatter about the glass's. The melts were cooled under a load, which was chosen to bring six trial glasses near their measured densities. So fast a quench leaves more disorder than a real glass has, and the composition may really crystallise or unmix. VASP then calculated the cells in r²SCAN+rVV10 at one k-point, without spin. A cell counts as relaxed if no force is over 0.15 eV/Å. A learned potential proposes how the ions follow a strain or a field, and directions in which it slides are pinned. That can leave one cell's modulus a fifth too high. The moduli are Voigt's averages, an upper bound. Neighbours are counted within 0.4 Å of the sum of their covalent radii but not across four-membered rings, and their means are over the atoms. The mean bond length averages each kind of bond's median. The formation energy is from the elements' crystals and molecules, whose runs had their own cutoff and k-meshes, with no correction. The electrons' responses are plain r²SCAN's. The spectrum is of independent electrons on a finer mesh, with the empty bands raised by HSE06's shift. Tauc's line is fitted where α is 100,000 to 400,000 per cm. The index is at 1550 nm, from that spectrum alone. The index leaves out the defects' absorption, below the Tauc gap or under 0.25 eV in r²SCAN. A nearly gapless cell's index can be a fifth from the others'.", "check_against_measurements": {"summary": "Against measurements on chalcogenide films and glasses, this method's mean error, and its root-mean-square error in a change, were: density 3% low and 4% (32 cases, and 1 with no value); Young's modulus 14% low and 20% (32 cases); index 7% high and 11% (18 cases); dielectric constant κ 4% high and 24% (8 cases, and 2 with no value); Tauc gap 22% low and 29% (27 cases). Over amorphous materials of all sorts, they were 1% high and 2% for 50 bond lengths, and 1% high and 13% for 53 coordination numbers. Between like materials the Tauc gap did no better than predicting no change. There were too few cases to judge dielectric constant κ. No formation energy or thermal conductivity was compared.", "properties": {"density": {"bar": "met", "least_change_taken_as_resolved": "10%"}, "Young's modulus": {"bar": "missed, with an error in a change of 20%, against a bar of 13% and 44% for predicting no change", "least_change_taken_as_resolved": "22%"}, "refractive index": {"bar": "missed, with an error in a change of 11%, against a bar of 3.5% and 22% for predicting no change", "least_change_taken_as_resolved": "13%"}, "mean bond length": {"bar": "missed, with an error in a change of 2.7% among films, against a bar of 2% and 22% for predicting no change", "least_change_taken_as_resolved": "4%"}, "mean coordination number": {"bar": "missed, with an error in a change of 13% (15% among films), against a bar of 10% and 69% for predicting no change", "least_change_taken_as_resolved": "17%"}}, "failed": {"Tauc gap, between like materials": "an error in a change of 29%, against a bar of 9% and 24% for predicting no change"}}, "atoms_in_the_cell": {"Sb": 34, "Se": 58, "Sn": 8}, "density_g_per_cm3": 5.315, "youngs_modulus_gpa": 22.166, "mean_coordination": 2.66, "mean_bond_length_angstrom": 2.68, "formation_energy_ev_per_atom": -0.222, "bulk_modulus_gpa": 16.784, "shear_modulus_gpa": 8.659, "failures": [], "structure_from_the_learned_potential": {"cubic_cell_side_angstrom": 14.488, "positions_angstrom": {"Sb": [[9.473, 6.261, 10.998], [6.84, 0.23, 2.387], [11.158, 7.422, 4.566], [0.693, 5.502, 0.028], [3.043, 4.545, 11.515], [1.45, 13.792, 1.105], [6.672, 13.832, 10.77], [8.214, 12.197, 14.39], [10.671, 9.727, 12.035], [9.28, 12.743, 6.041], [14.448, 10.07, 0.511], [8.09, 5.253, 0.323], [6.545, 10.273, 3.038], [7.904, 10.374, 8.786], [3.208, 10.693, 8.901], [2.716, 3.23, 2.475], [8.917, 5.587, 3.928], [5.298, 8.647, 6.448], [1.15, 4.451, 7.934], [7.477, 0.357, 7.158], [12.264, 13.648, 13.457], [2.053, 1.128, 8.624], [13.334, 10.249, 5.367], [4.512, 6.791, 0.122], [11.721, 3.278, 14.263], [11.495, 7.777, 0.864], [4.386, 5.05, 5.361], [7.878, 1.73, 13.446], [14.427, 10.286, 10.86], [2.811, 14.228, 12.099], [11.905, 12.68, 2.597], [13.753, 4.979, 3.856], [7.686, 4.061, 7.686], [1.701, 13.439, 5.518]], "Se": [[12.01, 3.119, 4.529], [14.442, 11.547, 7.311], [1.004, 13.862, 10.229], [14.213, 3.582, 1.595], [8.761, 7.39, 13.379], [4.019, 10.963, 6.418], [8.445, 2.119, 1.462], [8.685, 2.389, 5.975], [9.426, 14.178, 12.935], [3.58, 14.007, 7.318], [4.478, 3.111, 7.06], [13.145, 1.911, 12.521], [12.139, 11.614, 10.912], [12.231, 2.035, 8.688], [0.379, 12.607, 13.495], [10.533, 9.24, 2.852], [8.359, 0.924, 9.531], [6.178, 12.398, 8.655], [2.745, 5.941, 1.932], [4.583, 0.999, 10.562], [8.629, 12.833, 2.545], [5.685, 4.608, 13.857], [13.98, 8.669, 12.824], [8.166, 10.709, 11.724], [11.312, 9.134, 6.538], [2.931, 6.967, 12.508], [13.828, 8.286, 9.331], [6.026, 10.222, 0.455], [12.361, 0.383, 1.329], [2.051, 3.333, 13.525], [3.974, 11.93, 12.261], [2.907, 6.347, 7.982], [13.947, 7.727, 1.852], [6.874, 5.913, 6.007], [4.687, 8.42, 3.728], [2.525, 9.569, 0.884], [7.331, 6.834, 2.306], [9.592, 3.458, 12.524], [1.547, 3.867, 4.75], [5.245, 3.477, 3.393], [11.346, 11.419, 0.28], [13.541, 5.724, 7.051], [4.835, 12.198, 3.304], [5.067, 8.951, 9.39], [0.6, 4.917, 10.46], [0.139, 12.327, 2.865], [7.1, 6.585, 10.091], [11.449, 14.04, 5.498], [7.612, 9.718, 6.118], [0.711, 8.364, 5.42], [0.2, 0.804, 6.64], [2.822, 0.546, 3.64], [10.538, 8.378, 9.861], [6.011, 13.914, 0.035], [9.948, 5.453, 7.746], [10.013, 11.95, 8.374], [12.534, 5.535, 13.266], [10.897, 5.496, 1.978]], "Sn": [[2.64, 10.245, 3.859], [6.346, 8.433, 11.946], [12.675, 13.7, 7.892], [12.431, 3.866, 10.808], [11.772, 3.801, 6.975], [3.853, 11.92, 0.53], [5.014, 1.198, 5.174], [1.463, 8.582, 7.936]]}}, "structure_relaxed_by_dft": {"cubic_cell_side_angstrom": 14.456, "positions_angstrom": {"Sb": [[9.445, 6.231, 10.936], [6.788, 0.347, 2.387], [11.15, 7.345, 4.527], [0.579, 5.524, 0.009], [3.15, 4.565, 11.574], [1.412, 13.806, 1.207], [6.658, 13.819, 10.693], [8.359, 12.364, 14.362], [10.565, 9.738, 12.013], [9.293, 12.651, 5.941], [14.354, 10.013, 0.54], [8.114, 5.226, 0.297], [6.549, 10.318, 2.966], [7.952, 10.348, 8.821], [3.24, 10.698, 8.926], [2.683, 3.265, 2.304], [8.892, 5.51, 3.921], [5.339, 8.56, 6.535], [1.147, 4.432, 8.002], [7.461, 0.309, 7.022], [12.336, 13.528, 13.416], [2.053, 1.129, 8.627], [13.381, 10.178, 5.366], [4.484, 6.808, 0.169], [11.618, 3.178, 14.116], [11.443, 7.706, 0.827], [4.341, 5.034, 5.254], [7.764, 1.747, 13.359], [14.337, 10.289, 10.843], [2.765, 14.24, 12.133], [11.883, 12.708, 2.663], [13.875, 4.972, 3.936], [7.664, 4.054, 7.627], [1.698, 13.386, 5.495]], "Se": [[12.056, 3.137, 4.492], [14.394, 11.469, 7.353], [1.01, 13.809, 10.218], [14.197, 3.592, 1.619], [8.773, 7.387, 13.305], [4.038, 10.875, 6.434], [8.389, 2.235, 1.374], [8.696, 2.375, 5.908], [9.452, 14.271, 12.868], [3.591, 13.991, 7.27], [4.538, 3.157, 7.038], [13.112, 1.872, 12.411], [12.041, 11.622, 10.893], [12.166, 2.02, 8.656], [0.385, 12.461, 13.489], [10.551, 9.189, 2.829], [8.297, 0.965, 9.406], [6.159, 12.371, 8.615], [2.687, 5.945, 1.956], [4.52, 1.018, 10.558], [8.678, 13.027, 2.604], [5.603, 4.615, 13.828], [13.945, 8.639, 12.787], [8.124, 10.776, 11.807], [11.34, 9.066, 6.496], [2.93, 6.996, 12.517], [13.784, 8.243, 9.348], [5.93, 10.238, 0.46], [12.485, 0.364, 1.336], [2.037, 3.3, 13.479], [3.917, 11.928, 12.31], [2.914, 6.329, 8.005], [13.888, 7.594, 1.844], [6.843, 5.909, 5.922], [4.792, 8.422, 3.783], [2.456, 9.541, 0.898], [7.29, 6.743, 2.29], [9.546, 3.447, 12.389], [1.63, 3.674, 4.708], [5.205, 3.47, 3.317], [11.151, 11.433, 0.298], [13.554, 5.707, 7.002], [4.816, 12.224, 3.332], [5.043, 8.927, 9.453], [0.614, 4.949, 10.486], [0.154, 12.226, 2.91], [7.012, 6.388, 10.143], [11.432, 14.063, 5.442], [7.68, 9.62, 6.24], [0.823, 8.291, 5.459], [0.209, 0.794, 6.632], [2.744, 0.453, 3.561], [10.39, 8.419, 9.793], [5.925, 14.04, 0.068], [9.927, 5.475, 7.68], [10.008, 11.986, 8.337], [12.48, 5.482, 13.216], [10.79, 5.406, 1.902]], "Sn": [[2.679, 10.167, 3.889], [6.336, 8.339, 11.966], [12.649, 13.661, 7.853], [12.452, 3.88, 10.72], [11.75, 3.795, 6.935], [3.799, 11.91, 0.609], [4.998, 1.209, 5.182], [1.482, 8.561, 7.995]]}}, "run_times": ["melt and quench on a learned NEP in LAMMPS, and an anneal on PET-MAD-S 1.6, 6 runs (100 atoms): 1,000 to 1,262 s each on 4 vCPUs (AMD EPYC).", "r²SCAN+rVV10 relaxation in VASP, 6 runs (100 atoms): 497 to 1,905 s each on 16 vCPUs (AMD EPYC, Intel Xeon).", "r²SCAN response to a field in VASP, 3 runs (100 atoms): 1,797 to 2,712 s each on 16 vCPUs (AMD EPYC, Intel Xeon).", "r²SCAN+rVV10 force constants in VASP, 3 runs (100 atoms): 366 to 639 s each on 16 vCPUs (AMD EPYC, Intel Xeon).", "r²SCAN+rVV10 elastic constants in VASP, 6 runs (100 atoms): 605 to 1,393 s each on 16 vCPUs (AMD EPYC, Intel Xeon).", "HSE06 levels in VASP, 4 runs (100 atoms): 200 to 369 s each on 16 vCPUs (AMD EPYC, Intel Xeon).", "r²SCAN optical spectrum in VASP, 4 runs (100 atoms): 417 to 941 s each on 16 vCPUs (AMD EPYC).", "r²SCAN response to a field in VASP, with no result: 3,243 s on 16 vCPUs (Intel Xeon)."]}